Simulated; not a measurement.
{"formula": "Mn2PaTaO8", "space_group": "Imm2", "property": "band gap", "method": {"name": "HSE06, without phonons or spin–orbit coupling, but for the values that name the coupling", "program": "dft", "known_error": "In our tests on 44 magnetic insulators of 3d metals, HSE06 missed the measured gap, mostly an edge of absorption, by 0.7 eV on average, and was usually too wide."}, "notes": ["The least direct gap is taken within one spin.", "HSE06 can hold up moments and open a false gap in a compound that is really a metal, as many with one d electron or a mixed valence are.", "That is with the moments along c, and is only an estimate, since a magnet's band edges may be other states in the two methods.", "Coordinates of k are in the reciprocal axes of the conventional cell.", "The remaining notes are on the crystal's structure and ground state.", "Few compounds of Pa have been made, so a missing competing phase is likelier than usual.", "r²SCAN+U can choose the wrong magnetic order, or give one to a crystal that really has none.", "With a U, an order of the d orbitals can distort a crystal far more than it really does."], "values": {"band_gap_eV": 1.77, "gap_type": "indirect", "valence_top_at": "Γ", "conduction_bottom_at": "zone-boundary point k = (0.5, 0.5, 0.5)", "least_direct_gap_eV": 1.9, "least_direct_gap_at": "Γ", "band_gap_with_spin_orbit_eV": 1.77, "sizes_of_the_largest_moments_within_atomic_spheres_μB": {"Mn": 3.19}}, "structure": {"cell": {"a": 6.594, "b": 6.705, "c": 6.707}, "sites": [["Mn", "2a", 0, 0, 0], ["Mn", "2b", 0, 0.5, 0.254], ["Pa", "2a", 0, 0, 0.5026], ["Ta", "2b", 0, 0.5, 0.7447], ["O", "4c", 0.1961, 0, 0.1918], ["O", "4c", 0.3202, 0, 0.5258], ["O", "4d", 0, 0.2037, 0.8], ["O", "4d", 0, 0.3265, 0.4626]], "relaxed_in": "r²SCAN+U (U = 1.7 eV on Mn)", "starting_structure": "a calculated one from the Alexandria database"}, "ground_state": {"method": "r²SCAN+U", "program": "dft", "energy_above_hull_meV_per_atom": 230, "band_gap_eV": 0.36, "band_gap_with_spin_orbit_eV": 0.36, "magnetic_order": "ferromagnetic"}, "notes_on_the_results": {"notes": ["Both edges belong to the majority spin.", "Spin–orbit coupling doesn't change the gap in r²SCAN+U on this structure, and so is taken not to change HSE06's.", "The coupling changes the ground state's gap by at most a third, and on average narrows its direct gaps by under a third of the least one, so the bands are taken not to be inverted by it.", "The remaining notes are on the crystal's structure and ground state.", "The crystal's relaxation began in space group I-4m2 with 12 atoms in the primitive cell, and didn't keep that symmetry.", "The gap depends on the magnetic order: on the k-points of the final runs in r²SCAN+U, an order with opposed spins at +1.8 meV per Mn has a gap about 0.4 eV wider than the given order's."]}, "run_times": {"this_property": ["HSE06 single point with band energies (12 atoms, 45 k-points, bands at 10 k-points, spin-polarised): 4.5 min on 16 vCPUs (Intel Xeon)."]}}